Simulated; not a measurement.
{"step": "cyclo[CH(CH2CH3)CH2CH2CH2CH2CH2]* → cyclo[C(CH2CH3)CH2CH2CH2CH2CH2]* + H*", "face": "Mo(110)", "about": "Part of a network of reactions for the thermal atomic layer deposition of Mo on itself. The slab was cut from the crystal at rev-vdW-DF2's lattice (a = 3.149 Å), and is 6.7 Å thick, with its lowest 50% of atoms held. In rev-vdW-DF2's tests of this slab with Cl, CO and an adatom, a finer k-mesh than the energies' moved an energy of adsorption by up to 0.03 eV (1.5%), a wider cell (where the site was the same) by 0.02 eV (0.8%), and more held layers by 0.02 eV (0.9%), where the percentages are of those energies' mean size. ", "method": "Plane-wave PAW DFT in our DFT code. rev-vdW-DF2 made the structures and vibrations, from starts that learned potentials proposed, and r²SCAN+rVV10, optB88-vdW and RPBE are single points on those structures. optB88-vdW is close kin to rev-vdW-DF2, so their agreement shows little, and RPBE has no dispersion, so it binds large fragments too weakly. A star marks what is adsorbed. Each fragment is alone in its cell on a clean face, where a film that grows is crowded and rough. Energies are electronic, with no zero-point energy unless they say so. The slab is Mo64, with its lowest 32 atoms held, in a cell of 1.12 nm² by 25 Å, with a dipole correction. Its k-mesh is 2×2 shifted for structures and 3×3 for energies, which are extrapolated from a Gaussian smearing of 0.2 eV. Each energy had a search for lower electronic states. rev-vdW-DF2's also tested for a magnet, and the other methods have spin only where it found one. Wavenumbers are with the slab held still, so by the reduced mass the stretch of a bond to one of its atoms is too low, by up to about half where that atom is much the lighter. Reactants and products are each at their lowest found, and apart, from runs that aren't among those timed here. Free molecules and solids were relaxed in rev-vdW-DF2 too, in cells and meshes of their own, and each method has one cutoff for them and the slab. Atoms count as bonded within 1.22 times the sum of their covalent radii plus 0.1 Å, and hollows of different stacking aren't told apart.", "search": "The learned potential PET-MAD began 18 scans and 40 guesses with the bonds half made, and refined the lowest, which it also tried at 24 other places. DFT tried 3 of the lowest paths, and a lower one may exist. Moves between sites and conformers are taken to be faster than the step. One calculator jumped between all these structures, which is the likely cause of any warning on its trajectory's energy.", "known_errors": ["Against 15 barriers of small molecules on Ru, Rh, Ir and NiAl, derived from measurements (three are those of functionals that match molecular beams, one of them RPBE), the mean absolute error was 0.41 eV (46% of the mean size) in rev-vdW-DF2, 0.50 (55%) in r²SCAN+rVV10, 0.35 (39%) in optB88-vdW and 0.16 (18%) in RPBE. On average rev-vdW-DF2 put the 7 from the gas 0.56 eV (77%) too low, the 5 splittings on the surface 0.29 eV (31%) too low and the 3 recombinations 0.28 eV (22%) too high. In rev-vdW-DF2, 29 differences between them of over 0.2 eV (0.87 on average) were 58% off, and 86% had the right sign. So rev-vdW-DF2 missed our pass mark (0.2 eV and 25%, with differences under 50% off and 85% right in sign). RPBE met it. Trends between faces are barely tested. No measured case had a halogen, a precursor or a large ligand, or was on Mo or a silicide.", "A random 162 steps were searched again on PET-MAD alone, about three times as hard and from another seed. In rev-vdW-DF2 its top was over 0.1 eV lower (about 14% of a typical barrier) in 24, and that much higher in 11. Only 10 of the lower ones were converged saddles that lead to the products, and those were at most 0.5 eV lower.", "As a test of the program alone, VASP made r²SCAN+rVV10 single points on the same structures for 1099 steps of smaller fragments without spin. Its barriers differed from our DFT code's by a mean 0.004 eV (0.6% of their mean size), and by at most 0.03."], "outcome": "The top is a saddle that was converged on DFT's forces, with a negative curvature along its mode. DFT relaxations from its two sides gave the structures before and after it. Those could stop at 0.05 eV/Å, so either may be a shelf and no true minimum.", "top_above_the_reactants_eV": {"rev-vdW-DF2": 0.98, "r²SCAN+rVV10": 0.99, "optB88-vdW": 1.09, "RPBE": 1.47, "range": "0.49 eV, 43% of their mean size (0.11 eV without RPBE)"}, "top_above_the_free_molecule_eV": {"rev-vdW-DF2": 0.16, "r²SCAN+rVV10": 0.02, "optB88-vdW": 0.16, "RPBE": 1.93, "range": "1.91 eV, 337% of their mean size (0.14 eV without RPBE)", "signs": "too near zero to tell"}, "reaction_energy_eV": {"rev-vdW-DF2": -0.09, "r²SCAN+rVV10": -0.19, "optB88-vdW": 0.1, "RPBE": 0.34, "range": "0.53 eV, 294% of their mean size (0.29 eV without RPBE)", "signs": "differ"}, "rates": {"about": "By transition-state theory, at kT/h over the highest in free energy of the top and the two sides, with no tunnelling, diffusion or count of equivalent paths. Where two fragments meet, a constant is per site, and is to be multiplied by both coverages. The adsorbate's atoms vibrate harmonically on a rigid slab, with imaginary modes and those under 50 cm⁻¹ raised to that, which understates the entropy of what is loosely bound.", "°C": [200, 300, 400], "forward": {"rev-vdW-DF2_zero_point_change_to_the_top_eV": -0.19, "rev-vdW-DF2_prefactor_over_the_top_at_300_°C_per_s": "6.5e+11", "log10_rate_constant_per_s": {"rev-vdW-DF2": [3.4, 4.9, 6.0], "r²SCAN+rVV10": [3.3, 4.8, 5.9], "optB88-vdW": [2.1, 3.9, 5.1], "RPBE": [-1.8, 0.6, 2.3], "range": [5.2, 4.3, 3.7], "range_without_RPBE": [1.3, 1.0, 0.9]}}, "backward": {"rev-vdW-DF2_zero_point_change_to_the_top_eV": -0.03, "rev-vdW-DF2_prefactor_over_the_top_at_300_°C_per_s": "9.2e+12", "log10_rate_constant_per_s": {"rev-vdW-DF2": [1.8, 3.8, 5.3], "r²SCAN+rVV10": [0.6, 2.8, 4.4], "optB88-vdW": [2.6, 4.4, 5.8], "RPBE": [1.2, 3.3, 4.8], "range": [2.0, 1.6, 1.4], "range_without_RPBE": [2.0, 1.6, 1.4]}}, "from_the_gas": {"about": "Of an ideal gas that is trapped at every collision, and then either leaves or takes this step, on 15 sites a nm².", "collisions_per_site_and_s_at_10_Pa": [7600.0, 6900.0, 6400.0], "log10_chance_per_collision": {"rev-vdW-DF2": [-4.4, -4.3, -4.3], "r²SCAN+rVV10": [-2.9, -3.1, -3.3], "optB88-vdW": [-4.3, -4.3, -4.3], "RPBE": [-23.2, -19.9, -17.6], "range": [20.3, 16.8, 14.3], "range_without_RPBE": [1.5, 1.2, 1.0]}}}, "in_rev-vdW-DF2": {"apart": {"cyclo[CH(CH2CH3)CH2CH2CH2CH2CH2]*": "no bond to the slab", "cyclo[C(CH2CH3)CH2CH2CH2CH2CH2]*": "C to 1 Mo (×4); H to 1 Mo (×3)", "H*": "H to 3 Mo"}, "along_the_path": {"before": {"eV_against_the_top_on_the_structures_mesh": -0.95, "parting_C8–H9_Å": 1.14, "bonded": "no bond to the slab"}, "top": {"eV_against_the_top_on_the_structures_mesh": 0.0, "parting_C8–H9_Å": 1.58, "bonded": "C to 1 Mo; H to 1 Mo (×2)"}, "after": {"eV_against_the_top_on_the_structures_mesh": -0.76, "parting_C8–H9_Å": 2.57, "bonded": "H to 1 Mo (×3); C to 1 Mo; H to 3 Mo"}}, "at_the_top": {"bonds_to_the_slab_Å": {"C8–Mo(s)": [2.6], "H9–Mo(s)": [1.8], "H20–Mo(s)": [2.12]}, "own_bonds_Å": {"C1–C5": 1.52, "C5–C8": 1.53, "C8–C10": 1.54, "C10–C13": 1.52, "C13–C16": 1.52, "C16–C19": 1.53, "C8–C22": 1.54, "C19–C22": 1.52}, "bader_charge_e": -0.43, "bader_charges_e": {"C1": 0.0, "C5": 0.04, "C8": -0.14, "C10": 0.04, "C13": 0.04, "C16": 0.05, "C19": 0.04, "C22": 0.03}, "work_function_eV": {"clean": 4.84, "with_it": 3.81}, "d_band_centre_of_the_bonded_atoms_when_clean_eV": -0.21, "largest_move_of_a_slab_atom_Å": 0.1, "wavenumbers_cm-1": "1029i 46 60 73 109 123 142 171 208 254 287 313 344 372 418 432 455 508 550 713 737 748 816 837 874 895 902 964 988 1013 1021 1041 1066 1073 1079 1098 1155 1192 1196 1222 1243 1269 1287 1298 1302 1321 1324 1332 1333 1383 1391 1395 1399 1419 1431 1449 1742 2637 2680 2704 2726 2744 2810 2849 2858 2914 2933 2963 2965 2966 2987 3019", "structure_Å": "C1 0.00 0.00 3.04; H2 0.15 -1.09 3.05; H3 -0.60 0.28 3.92; H4 -0.68 0.26 2.18; C5 1.33 0.75 3.00; H6 1.81 0.62 3.99; H7 2.04 0.23 2.30; C8 1.28 2.25 2.69; H9 0.22 2.29 1.51; C10 0.24 2.95 3.57; H11 0.42 2.64 4.62; H12 -0.78 2.62 3.31; C13 0.31 4.48 3.51; H14 -0.48 4.92 4.13; H15 0.08 4.81 2.46; C16 1.68 5.00 3.92; H17 1.87 4.75 4.98; H18 1.73 6.10 3.83; C19 2.76 4.37 3.04; H20 2.57 4.79 2.02; H21 3.78 4.68 3.33; C22 2.67 2.85 3.00; H23 3.46 2.41 2.36; H24 2.93 2.49 4.03; Mo(s) 1.32 2.41 0.09; Mo(s) 3.17 4.99 -0.01"}}, "notes": ["In RPBE the reactant lies above the free molecule at this structure, so that method's rates here mean little.", "No barrier was sought between the gas and its adsorbed state."], "run_times": ["a search for a fragment's poses with the learned potential PET-MAD (88 atoms): 185 s on 16 vCPUs (AMD EPYC).", "a search for a step's saddles with the learned potential PET-MAD (88 atoms): 838 s on 16 vCPUs (AMD EPYC).", "rev-vdW-DF2 search for a saddle and its ends in our DFT code, with the learned potential PET-MAD choosing the steps (88 atoms): 884 s on 16 vCPUs (AMD EPYC).", "rev-vdW-DF2 relaxation of a slab in our DFT code (64 atoms): 29 s on 16 vCPUs (AMD EPYC).", "rev-vdW-DF2 single point on a slab in our DFT code, with a search for lower electronic states, 3 runs (64 to 88 atoms): 20 to 281 s each on 16 vCPUs (AMD EPYC).", "r²SCAN+rVV10 single point on a slab in our DFT code, with a search for lower electronic states, 2 runs (64 to 88 atoms): 126 to 166 s each on 16 vCPUs (AMD EPYC).", "optB88-vdW single point on a slab in our DFT code, with a search for lower electronic states, 2 runs (64 to 88 atoms): 41 to 50 s each on 16 vCPUs (AMD EPYC).", "RPBE single point on a slab in our DFT code, with a search for lower electronic states, 2 runs (64 to 88 atoms): 36 to 45 s each on 16 vCPUs (AMD EPYC).", "rev-vdW-DF2 force constants of an adsorbate by finite differences in our DFT code, 4 runs (88 atoms): 473 to 499 s each on 16 vCPUs (AMD EPYC)."]}